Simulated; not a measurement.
{"formula": "GaAl2Sb3", "space_group": "Cc", "property": "doping limits", "method": {"name": "r²SCAN+rVV10 supercells of the charged native defects, at one k-point, corrected for their size, and set against HSE06's band edges", "program": "VASP 6.6.1, with our DFT code for the band edges and the permittivity, and pydefect 0.10.1 for the correction", "known_error": "Where two crystals' limits differed by 0.75 eV or more, the one with the lower value had reached the higher measured carrier density in 26 of 26 p-type pairs, mostly against three oxides, and 36 of 47 n-type ones, and in wide gaps the limits can be too hopeful by 0.7 eV or more."}, "notes": ["The limits are from vacancies of Ga, Al and Sb; interstitial Ga, Al and Sb; the antisites Sb on Ga, Sb on Al, Ga on Sb, Ga on Al and Al on Sb. Net charges are in brackets, with any spin. With its electrons paired, each is taken at its usual charges, or, if it has none, at growing charges of both signs, up to one that is too great for it, and beyond 4 only as far as its ions' full charges lead. Unpaired electrons are tried where one of those states has a level for them. A listed state needn't be the defect's stable one anywhere in the gap, and at a high charge may include carriers that the host traps beside it. The supercell has 48 atoms, and its images lie 11.5 Å apart. There, at one mean-value k-point, away from Γ, VASP relaxed 63 defect structures with PBEsol, and then, with r²SCAN+rVV10, each defect's best at each charge that it held. A relaxation stops, often at its first step in the second functional, once it is predicted to gain under 4 meV more in the first or 8 meV in the second, and that gain is counted. One that runs out of steps may have up to 50 meV left. The size correction (after Kumagai and Oba) uses a static permittivity of 12.7 to 12.8 by axis.", "A limit is the Fermi level at which the first of these native defects costs nothing, and says nothing of whether a dopant dissolves or is shallow.", "The remaining notes are on the crystal's structure and ground state.", "The gap in r²SCAN+rVV10 is typically 20 to 30% too narrow, by our tests.", "With spin–orbit coupling a gap in r²SCAN+rVV10 is usually too narrow, so it needn't be nearer the real one than the gap without."], "caution": "Some of these results are doubtful; see the notes after them.", "values": {"host_band_gap_eV": 1.58, "p_type_limit_above_valence_band_eV": -0.64, "n_type_limit_below_conduction_band_eV": 0.15, "growth_for_these_limits": "the best for each doping"}, "structure": {"cell": {"a": 7.518, "b": 13.024, "c": 7.519, "beta": 109.38}, "sites": [["Ga", "4a", 0, 0.0828, 0], ["Al", "4a", -0.0003, 0.2496, 0.5], ["Al", "4a", 0.0005, 0.4165, 1.0003], ["Sb", "4a", 0.1244, 0.0826, 0.3736], ["Sb", "4a", 0.1244, 0.2489, 0.8752], ["Sb", "4a", 0.1266, 0.4166, 0.3756]], "relaxed_in": "r²SCAN+rVV10", "starting_structure": "a calculated one from the Alexandria database"}, "ground_state": {"method": "r²SCAN+rVV10", "program": "our DFT code", "energy_above_hull_meV_per_atom": 3, "magnetic_order": "none"}, "notes_on_the_results": {"notes": ["Aligned by the mean electrostatic potential, HSE06's valence-band top lies 0.18 eV below r²SCAN+rVV10's, and its conduction-band bottom 0.15 eV above r²SCAN+rVV10's, whose gap is 1.25 eV with the supercell's settings. These values leave out spin–orbit coupling, which narrows the ground state's gap by 0.21 eV. The chemical potentials are bounded by the crystal's competing phases, calculated in our DFT code with r²SCAN+rVV10 at 0 K. Any lower form of its own formula is ignored. These energies put the crystal 3 meV per atom above its competing phases of other formulas, which is within the functional's error, so it is taken as level with them, which narrows the chemical potentials' range or fixes them.", "p-type limit: −0.64 eV, counted from the valence-band top into the gap, and so inside the band. Only with the Fermi level there would Sb on Al (2+) cost nothing. This is with chemical potentials, counted from the elements at 0 K, of 0.00 eV for Ga, −0.06 eV for Al and −0.41 eV for Sb, in equilibrium with elemental Ga, solid AlSb from the Materials Project and solid GaSb from the Materials Project.", "In that growth, with the Fermi level at the valence-band top, the formation energies, in the order in which the donors would pin it, are 1.27 eV for Sb on Al (2+), 1.36 eV for Sb on Ga (2+), 2.26 eV for interstitial Al (3+), 1.90 eV for interstitial Al (2+, spin 1/2), 0.96 eV for interstitial Ga (+), 3.11 eV for the Sb vacancy (3+), 3.27 eV for interstitial Sb (3+), 3.05 eV for the Sb vacancy (2+, spin 1/2), 1.58 eV for interstitial Al (+), 3.47 eV for interstitial Sb (2+, spin 1/2), 1.75 eV for Sb on Al (+, spin 1/2), 1.79 eV for Sb on Ga (+, spin 1/2), 2.69 eV for the Sb vacancy (+) and 3.71 eV for interstitial Sb (+). Where a defect costs more at a greater charge, by these energies it never takes that charge with the Fermi level in the gap. Sb on Al (2+) has 4 Sb at 2.85 Å, where Al had 4 Sb at 2.66 Å.", "n-type limit: 0.15 eV, counted from the conduction-band bottom into the gap. With the Fermi level there, the Al vacancy (3−) and Ga on Sb (2−) cost nothing. By HSE06's edges that is too near the edge to tell whether n-type doping is hindered. This is with chemical potentials, counted from the elements at 0 K, of −0.23 eV for Ga, −0.30 eV for Al and −0.18 eV for Sb, in equilibrium with solid AlSb from the Materials Project and solid GaSb from the Materials Project.", "In that growth, with the Fermi level at the conduction-band bottom, the formation energies, in the order in which the acceptors would pin it, are −0.45 eV for the Al vacancy (3−), −0.30 eV for Ga on Sb (2−), −0.40 eV for the Ga vacancy (3−), 0.31 eV for Al on Sb (2−), 0.76 eV for the Sb vacancy (3−), 0.76 eV for Ga on Sb (−, spin 1/2), 1.60 eV for the Sb vacancy (2−, spin 1/2), 4.03 eV for interstitial Sb (3−), 3.49 eV for interstitial Sb (2−, spin 1/2), 2.08 eV for the Sb vacancy (−) and 2.79 eV for interstitial Sb (−). Where a defect costs more at a greater charge, by these energies it never takes that charge with the Fermi level in the gap. Around the Al vacancy (3−), its 4 nearest Sb (at first 2.66 Å away) move about 0.3 Å inwards.", "Interstitial Ga (3+) and interstitial Ga (2+) are left out, since each doesn't hold that charge here, and takes electrons from the valence band or from distant atoms. Ga on Al (2−) and Ga on Al (−) are left out, since each doesn't hold that charge here, and gives electrons to the conduction band or to distant atoms. Whether a defect holds a charge was tested only in PBEsol or r²SCAN, so a state that is left out might be held with the Fermi level between r²SCAN's band edge and HSE06's. The p-type limit lies beyond r²SCAN's own band edge, so such a state could pin the Fermi level sooner. A hole or an electron in a wide orbital that is made of a band's own states is taken to move with that band's edge from r²SCAN to HSE06. The formation energies above include that change, which is 0.37 eV for interstitial Al (3+), 0.18 eV for the Sb vacancy (2−, spin 1/2), 0.29 eV for interstitial Sb (3−), 0.15 eV for interstitial Sb (2−, spin 1/2) and 0.18 eV for Ga on Sb (−, spin 1/2)."]}, "run_times": {"this_property": ["Our DFT code, r²SCAN single point, 2 runs (12 atoms): 10 s (3×3×3 k-mesh) and 43 s (5×5×5 k-mesh) on 4 vCPUs.", "Our DFT code, r²SCAN single point with band energies (12 atoms, 3×3×3 k-mesh, bands at 76 k-points): 12 s on 16 vCPUs (Intel Xeon).", "Our DFT code, r²SCAN single point with band energies, 4 runs (12 atoms): from 11 s (3×3×3 k-mesh, bands at 9 k-points) to 20 s (4×4×4 k-mesh, bands at 4 k-points) on 4 vCPUs (AMD EPYC), summing to 67 s.", "Our DFT code, HSE06 single point with band energies (12 atoms, 36 k-points, bands at 2 k-points): 2.2 min on 16 vCPUs (AMD EPYC).", "Our DFT code, r²SCAN DFPT Γ-point phonons, permittivity and Born charges with their ground state (12 atoms, 4×4×4 k-mesh, 6×6×6 k-mesh for the density and further k-points of its own for the field's response): 4.3 min on 16 vCPUs (AMD EPYC).", "pydefect, finite-size charge corrections, 88 runs: 2 to 3 s each on 4 vCPUs, summing to 3.1 min.", "Its runs, timed or not, include those on the perfect crystal, and any on an element, but not those behind its hull of competing phases."]}}